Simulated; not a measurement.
{"formula": "MgCd4Te5", "space_group": "R3m", "property": "point defect", "of": {"defect": "interstitial Te"}, "method": {"name": "r²SCAN+rVV10 supercell at one k-point, searched from several starting structures in PBEsol, corrected for its size, and set against HSE06's band edges", "program": "VASP 6.6.1, with our DFT code for the band edges and the permittivity, and pydefect 0.10.1 for the correction", "known_error": "This sort of defect wasn't checked systematically, but donors' levels deeper than 0.1 eV were 0.4 eV from measured ones on average, and anion vacancies' 0.6 eV; formation energies were 0.5 eV off for Schottky and Frenkel pairs, nearly all in halides, and a like calculation of neutral oxygen vacancies was 0.8 eV off."}, "notes": ["Charges from +2 to −2 were calculated, in a supercell of 70 atoms whose images lie 12.2 Å apart. There, at one mean-value k-point, away from Γ, VASP relaxed 16 defect structures with PBEsol, and then, with r²SCAN+rVV10, the best at each charge that the defect held. A relaxation stops, often at its first step in the second functional, once it is predicted to gain under 4 meV more in the first or 8 meV in the second, and that gain is counted. One that runs out of steps may have up to 50 meV left. The size correction (after Kumagai and Oba) uses a static permittivity of 9.6 to 9.8 by axis.", "The remaining notes are on the crystal's structure and ground state.", "The gap in r²SCAN+rVV10 is typically 20 to 30% too narrow, by our tests.", "With spin–orbit coupling a gap in r²SCAN+rVV10 is usually too narrow, so it needn't be nearer the real one than the gap without."], "caution": "Some of these results are doubtful; see the notes after them.", "values": {"host_band_gap_eV": 1.78, "stable_charges": [2, 1, 0], "transition_levels": [{"charges": "+2/+1", "above_valence_band_eV": 0.1, "below_conduction_band_eV": 1.68}, {"charges": "+1/0", "above_valence_band_eV": 0.13, "below_conduction_band_eV": 1.66}], "formation_energy_with_fermi_level_at_valence_band_top_eV": {"+2": 1.48, "+1": 1.58, "0": 1.71, "-1": 3.86, "-2": 5.75}, "formation_energy_with_fermi_level_in_mid_gap_eV": 1.71, "growth_for_these_energies": {"favours_the_defect": "most", "chemical_potentials_from_elements_at_0_K_eV": {"Te": -0.09}, "in_equilibrium_with": ["solid MgTe from the Materials Project", "solid MgTe₂ from the Materials Project"]}, "opposite_growth": {"chemical_potentials_from_elements_at_0_K_eV": {"Te": -1.03}, "in_equilibrium_with": ["elemental Cd", "solid CdTe from the Materials Project"], "adds_to_formation_energy_eV": 0.95}, "unpaired_electrons": {"+2": 0, "+1": 1, "0": 0}}, "structure": {"cell": {"a": 4.601, "c": 56.287}, "sites": [["Mg", "3a", 0, 0, 0], ["Cd", "3a", 0, 0, 0.1998], ["Cd", "3a", 0, 0, 0.3991], ["Cd", "3a", 0, 0, 0.6001], ["Cd", "3a", 0, 0, 0.7995], ["Te", "3a", 0, 0, 0.1496], ["Te", "3a", 0, 0, 0.3488], ["Te", "3a", 0, 0, 0.5499], ["Te", "3a", 0, 0, 0.7493], ["Te", "3a", 0, 0, 0.9504]], "relaxed_in": "r²SCAN+rVV10", "starting_structure": "a calculated one from the Alexandria database"}, "ground_state": {"method": "r²SCAN+rVV10", "program": "our DFT code", "energy_above_hull_meV_per_atom": 1, "magnetic_order": "none"}, "notes_on_the_results": {"notes": ["Aligned by the mean electrostatic potential, HSE06's valence-band top lies 0.23 eV below r²SCAN+rVV10's, and its conduction-band bottom 0.16 eV above r²SCAN+rVV10's, whose gap is 1.39 eV with the supercell's settings. These values leave out spin–orbit coupling, which narrows the ground state's gap by 0.26 eV. Unless it is said below, a deep level stays put while those edges move, so its depth changes by that edge's shift.", "No negative state was found to be stable in the gap (though the crossing (0/−1) lies only 0.37 eV inside the conduction band).", "At a charge of 0, it has 2 Mg at 2.66 to 2.90 Å and 1 Te at 2.77 Å, and one Te atom has moved 1.2 Å away from it. At a charge of +1, with one unpaired electron and 60% of the atoms' spin on two Te, it has 1 Te at 2.72 Å and 2 Mg at 2.73 to 3.02 Å, and one Te atom has moved 1.3 Å away from it. At a charge of +2, it has 3 Te at 2.79 to 3.08 Å and 3 Cd at 3.06 to 3.25 Å, and one Cd atom has moved 0.8 Å away from it.", "At a charge of −2 it or the atoms near it can rearrange, but the best such structure that was found misses being stable by 0.48 eV where it comes nearest: it has 3 Mg at 2.75 Å and 3 Cd at 3.13 to 3.18 Å, and 3 Te atoms have moved 0.7 Å away from it.", "These energies put the crystal 1 meV per atom above its competing phases of other formulas, which is within the functional's error, so it is taken as level with them, which narrows the chemical potentials' range or fixes them. From its element at 0 K, whatever else that would form, it costs 0.09 eV less.", "That near the valence-band top, and at so high a charge, (+2/+1) may not lie in the gap at all, given the error of the correction for the cell's size.", "The level (+2/+1) lies inside r²SCAN's own valence band, and would leave the gap if it moved with that edge to HSE06's. The level (+1/0) lies inside r²SCAN's own valence band, and would leave the gap if it moved with that edge to HSE06's. The charge +1 is stable by only 0.01 eV, which is within this method's error, so it may not be stable at all. Each charge's spin was chosen at a k-point that splits degenerate levels, and in PBEsol unless another came close there, so a higher one may be the true one. Only its likeliest places were calculated, so a lower one may have been missed. Only the nearest neighbours are listed, so longer bonds may be left out."]}, "run_times": {"this_property": ["Our DFT code, r²SCAN single point, 2 runs (10 atoms): 10 s (25 k-points) and 19 s (128 k-points) on 4 vCPUs (AMD EPYC).", "Our DFT code, r²SCAN single point with band energies, 3 runs (10 atoms): from 15 s (25 k-points, bands at 7 k-points) to 30 s (64 k-points, bands at 4 k-points) on 4 vCPUs, summing to 71 s.", "Our DFT code, HSE06 single point (10 atoms, 49 k-points): 62 s on 16 vCPUs (AMD EPYC).", "Our DFT code, r²SCAN DFPT Γ-point phonons, permittivity and Born charges with their ground state (10 atoms, 100 k-points, further k-points of its own for the field's response): 2.1 min on 16 vCPUs (AMD EPYC).", "pydefect, finite-size charge corrections, 15 runs: 1 to 3 s each on 4 vCPUs, summing to 31 s.", "Its runs, timed or not, include those on the perfect crystal, and any on an element, but not those behind its hull of competing phases."]}}